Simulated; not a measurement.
{"formula": "TlAg3HfS4", "space_group": "P-43m", "property": "refractive index and optical absorption", "method": {"name": "r²SCAN+rVV10 by independent particles, moved to HSE06's gap, without excitons, local fields, phonons or spin–orbit coupling", "program": "dft", "known_error": "In our tests on 54 crystals with direct gaps over 1.2 eV, it missed the refractive index measured below the gap by 3% on average, while Abbe numbers were about a quarter too high, and absorption near the edge was often only half the measured."}, "notes": ["If p, d or f levels of Tl form a band edge, spin–orbit coupling mixes them, which can brighten a weak or forbidden transition, though not one that parity forbids.", "The onsets share the error of HSE06's gap. In our tests on 56 compounds of Tl, Pb or Bi, HSE06 without spin–orbit coupling missed the measured gap by 0.5 eV on average, and was usually too wide.", "The remaining notes are on the crystal's structure and ground state.", "r²SCAN+rVV10 puts Cu's and Ag's filled d levels too high, so such a compound's gap is typically 0.6 to 1.1 eV too narrow, and can close.", "With spin–orbit coupling a gap in r²SCAN+rVV10 is usually too narrow, so it needn't be nearer the real one than the gap without."], "caution": "Some of these results are doubtful; see the notes after them.", "values": {"refractive_index_at_long_wavelengths": 2.34, "electronic_permittivity": 5.47, "refractive_index_at_589_nm": 2.47, "abbe_number": 14, "onset_of_direct_absorption_at_1_per_μm_eV": 3.58, "onset_above_band_gap_eV": 0.62, "onset_of_direct_absorption_at_10_per_μm_eV": 3.73, "direct_absorption_at_589_nm_per_μm": 0, "efficiency_of_an_ideal_solar_cell_0.5_μm_thick_by_direct_absorption_percent": 0.8}, "structure": {"cell": {"a": 6.215}, "sites": [["Tl", "1a", 0, 0, 0], ["Ag", "3c", 0, 0.5, 0.5], ["Hf", "1b", 0.5, 0.5, 0.5], ["S", "4e", 0.278, 0.278, 0.278]], "relaxed_in": "r²SCAN+rVV10", "starting_structure": "a calculated one from the Open Quantum Materials Database"}, "ground_state": {"method": "r²SCAN+rVV10", "program": "dft", "energy_above_hull_meV_per_atom": 91, "magnetic_order": "none"}, "notes_on_the_results": {"notes": ["Every transition is moved up by 0.74 eV, which makes the least direct gap 3.58 eV, as in HSE06. The band gap in HSE06 is 2.96 eV, and without phonons nothing is absorbed between the two.", "The transition across r²SCAN+rVV10's least direct gap, at X, is forbidden or nearly so: its Kane energy 2|p|²/m is under 0.01 eV. The first transition at that point whose mean Kane energy is 1 eV or more lies 1.09 eV higher.", "Up to 11 eV, the mean ε₂, smoothed by 0.1 eV, has peaks of 13 at 4.9 eV, 7.7 at 6.3 eV and 6.9 at 8.4 eV.", "Sunlight (AM1.5G) offers 2.1 mA/cm² above the band gap of 2.96 eV, of which a film 500 nm thick on a mirror, with no reflection at its front, absorbs 0.3 by direct transitions. With only the radiative loss of a perfect absorber with that gap, a film's efficiency would be 0.8%. With so indirect a gap a real film also absorbs with a phonon's help, as silicon does, and could be far more efficient.", "Spin–orbit coupling, which is left out, narrows the least direct gap by 0.14 eV, and may move the onsets by as much."]}, "run_times": {"this_property": ["HSE06 single point with band energies (9 atoms, 54 k-points, bands at 2 k-points): 11 s on 16 vCPUs (AMD EPYC).", "r²SCAN+rVV10 single point with independent-particle optics (9 atoms, 5×5×5 k-mesh, 109 bands, k·p interpolation between the k-points): 61 s on 4 vCPUs (Intel Xeon).", "r²SCAN+rVV10 single point with independent-particle optics (9 atoms, 5×5×5 k-mesh, 1 k-point for the optics, 25 empty bands): 33 s on 4 vCPUs (Intel Xeon).", "Together these used 9.2 vCPU-minutes."]}}